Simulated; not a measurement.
{"fragment": "BOC(CH3)(CHC(CH3)(O))", "formula": "BC5H7O2", "face": "Mo(321)", "about": "Part of a network of reactions for the thermal atomic layer deposition of Mo on itself. The slab was cut from the crystal at rev-vdW-DF2's lattice (a = 3.149 Å), and is 8.2 Å thick, with its lowest 45% of atoms held. It has narrow (110) terraces, between close-packed steps. In rev-vdW-DF2's tests of this slab with Cl, CO and an adatom, a finer k-mesh than the energies' moved an energy of adsorption by up to 0.02 eV (0.9%), a wider cell (where the site was the same) by 0.010 eV (0.5%), and more held layers by 0.007 eV (0.4%), where the percentages are of those energies' mean size.", "method": "Plane-wave PAW DFT. rev-vdW-DF2 made the structures and vibrations, from starts that learned potentials proposed, and r²SCAN+rVV10, optB88-vdW and RPBE are single points on those structures. optB88-vdW is close kin to rev-vdW-DF2, so their agreement shows little, and RPBE has no dispersion, so it binds large fragments too weakly. A star marks what is adsorbed. Each fragment is alone in its cell on a clean face, where a film that grows is crowded and rough. Energies are electronic, with no zero-point energy unless they say so. The slab is Mo66, with its lowest 30 atoms held, in a cell of 1.11 nm² by 25 Å, with a dipole correction. Its k-mesh is 2×2 shifted for structures and 3×3 for energies, which are extrapolated from a Gaussian smearing of 0.2 eV. Each energy had a search for lower electronic states. rev-vdW-DF2's also tested for a magnet, and the other methods have spin only where it found one. Free molecules and solids were relaxed in rev-vdW-DF2 too, in cells and meshes of their own, and each method has one cutoff for them and the slab. Atoms count as bonded within 1.22 times the sum of their covalent radii plus 0.1 Å, and hollows of different stacking aren't told apart. Wavenumbers are with the slab held still, so by the reduced mass the stretch of a bond to one of its atoms is too low, by up to about half where that atom is much the lighter.", "search": "The learned potential PET-MAD relaxed 112 starts, which were made by docking it at random sites. It then tried 96 changes to the lowest. Another learned potential relaxed 144 more starts. DFT relaxed 5 of the proposed structures.", "known_errors": ["Against 9 binding energies of H, O and small molecules on Ru, Rh and Ir, derived from measurements, the mean absolute error was 0.33 eV (29% of the mean size) in rev-vdW-DF2, 0.49 (43%) in r²SCAN+rVV10, 0.33 (29%) in optB88-vdW and 0.29 (25%) in RPBE. In rev-vdW-DF2, all of them were too strong. RPBE's error is mostly that of NH₃ and two alkanes, which it binds too weakly or not at all. In rev-vdW-DF2, 7 differences between them of over 0.2 eV (0.61 on average) were 25% off, and 100% had the right sign. So rev-vdW-DF2 missed our pass mark (0.2 eV and 25%, with differences under 50% off and 85% right in sign). Trends between faces are barely tested. No measured case had a halogen, a precursor or a large ligand, or was on Mo or a compound.", "A random 75 early fragments were searched again, about three times as hard and from another seed. In rev-vdW-DF2 that found a state over 0.1 eV lower (3% of a mean formation energy) in 6 of them, by at most 0.8 eV. The larger ones among them had had about 50 to 65 starts on PET-MAD, where later ones have 112."], "first_starts_that_became_something_else_on_PET-MAD": {"cyclo[BC(CH3)(CHC(CH3)(O))O]*": 21, "CH3CCHC(CH3)O* + BO*": 4, "cyclo[BOC(CH3)CHC(CH3)O]*": 2, "BHOC(CC(CH3)(O))(CH3)*": 1}, "formation_energy_eV": {"reaction": "BH3(g) + 2 H2O(g) + 5 CH4(g) → BOC(CH3)(CHC(CH3)(O))* + 10 H2(g)", "rev-vdW-DF2": 0.72, "r²SCAN+rVV10": 1.1, "optB88-vdW": 0.78, "RPBE": 3.39, "range": "2.67 eV, 178% of their mean size (0.38 eV without RPBE)", "signs": "agree"}, "in_rev-vdW-DF2": {"bonded": "B to 4 Mo; O to 1 Mo; C to 1 Mo (×3); O to 2 Mo", "bonds_to_the_slab_Å": {"B1–Mo(s)": [2.23, 2.29, 2.37, 2.45], "O2–Mo(s)": [2.3], "C3–Mo(s)": [2.28], "C8–Mo(s)": [2.33], "C10–Mo(s)": [2.27], "O15–Mo(s)": [2.09, 2.22]}, "own_bonds_Å": {"B1–O2": 1.44, "O2–C3": 1.46, "C3–C4": 1.5, "C3–C8": 1.44, "C8–C10": 1.41, "C10–C11": 1.49, "C10–O15": 1.38}, "bader_charge_e": -1.51, "bader_charges_e": {"B1": 0.18, "O2": -1.3, "C3": 0.23, "C4": 0.04, "C8": -0.13, "C10": 0.41, "C11": 0.04, "O15": -1.11}, "work_function_eV": {"clean": 4.45, "with_it": 4.05}, "d_band_centre_of_the_bonded_atoms_when_clean_eV": -0.19, "largest_move_of_a_slab_atom_Å": 0.19, "wavenumbers_cm-1": "79 116 142 155 177 196 203 233 286 323 329 352 357 392 418 454 516 553 570 752 806 857 917 951 969 1000 1014 1049 1159 1212 1293 1339 1357 1391 1400 1409 1421 1462 2861 2915 2927 2968 3019 3026 3038", "poses_and_their_eV_above_it_on_the_structures_mesh": [["B to 4 Mo; O to 1 Mo; C to 1 Mo (×3); O to 2 Mo", 0.0], ["B to 4 Mo; O to 1 Mo; C to 2 Mo; O to 2 Mo", 0.11], ["B to 4 Mo; C to 1 Mo (×2); C to 2 Mo; O to 2 Mo", 0.19], ["B to 4 Mo; C to 1 Mo (×2); C to 2 Mo; O to 2 Mo", 0.26]], "structure_Å": "B1 0.00 0.00 0.31; O2 -0.56 -0.48 1.54; C3 -1.84 0.15 1.85; C4 -1.64 1.51 2.45; H5 -1.05 2.16 1.77; H6 -1.08 1.43 3.40; H7 -2.60 2.00 2.64; C8 -2.79 -0.80 2.38; H9 -2.48 -1.80 2.72; C10 -4.16 -0.49 2.27; C11 -5.29 -1.30 2.82; H12 -5.55 -0.94 3.83; H13 -5.01 -2.36 2.89; H14 -6.18 -1.20 2.19; O15 -4.43 0.77 1.80; Mo(s) -1.30 0.50 -1.51; Mo(s) 0.78 -1.41 -1.43; Mo(s) 1.71 1.02 -0.70; Mo(s) -1.18 -2.13 0.06; Mo(s) -3.33 -0.26 0.17; Mo(s) -5.33 1.56 0.08"}, "doubts": ["Some of these results are doubtful; see the notes after them."], "notes_on_the_results": {"doubts": ["In DFT 1 of its 5 starts didn't stay whole, and the lowest of those became cyclo[BC(CH3)(CHC(CH3)(O))O]*, so this minimum may be a high and short-lived one, whose energy is no guide to how strongly the face binds it."]}, "run_times": ["a search for a fragment's poses with the learned potential PET-MAD (81 atoms): 640 s on 16 vCPUs (AMD EPYC).", "relaxations with a learned potential, and not DFT (81 atoms): 32 s on one shared H100.", "rev-vdW-DF2 relaxation of a slab, 6 runs (66 to 81 atoms): 29 to 309 s each on 16 vCPUs (AMD EPYC, Intel Xeon).", "rev-vdW-DF2 single point on a slab, with a search for lower electronic states, 3 runs (66 to 81 atoms): 16 to 416 s each on 16 vCPUs (AMD EPYC).", "r²SCAN+rVV10 single point on a slab, with a search for lower electronic states, 2 runs (66 to 81 atoms): 117 to 192 s each on 16 vCPUs (AMD EPYC).", "optB88-vdW single point on a slab, with a search for lower electronic states, 2 runs (66 to 81 atoms): 36 to 117 s each on 16 vCPUs (AMD EPYC, Intel Xeon).", "RPBE single point on a slab, with a search for lower electronic states, 2 runs (66 to 81 atoms): 34 to 141 s each on 16 vCPUs (AMD EPYC, Intel Xeon).", "rev-vdW-DF2 force constants of an adsorbate by finite differences in the DFT code, 3 runs (81 atoms): 533 to 1,625 s each on 16 vCPUs (AMD EPYC, Intel Xeon)."]}